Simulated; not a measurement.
{"formula": "K3NaSn3Se8", "space_group": "P4/nbm", "property": "the gap in a hybrid made for molecules, with unscreened exchange at long range", "method": {"name": "a long-range corrected hybrid, starting from the crystal as relaxed in r²SCAN+rVV10", "program": "dft", "settings": {"hybrid": "LC-wPBE"}, "run_in": "LC-ωPBE", "as_run": ["The DFT code calculated the crystal as relaxed in r²SCAN+rVV10, with no atom moved, in LC-ωPBE, which has no exact exchange at short range and 100% at long range, on PBE."], "in_general": "CAM-B3LYP (Yanai et al., 2004) and LC-ωPBE (Vydrov and Scuseria, 2006) lack a crystal's screening. Spin–orbit coupling and zero-point motion are left out. Allowing for those, in our tests CAM-B3LYP's gaps were 1 to 3 eV too wide in semiconductors and main-group oxides, and LC-ωPBE's 4 to 5, reaching 5 and 7 with partly filled d shells. CAM-B3LYP was within about 1 eV in alkali halides and alkaline-earth fluorides. The DFT code gives the levels and the moments. Our own scripts find the band edges, taking levels between the k-mesh's points from a like hybrid of shorter range."}, "notes": ["The DFT code calculated the crystal as relaxed in r²SCAN+rVV10, with no atom moved, in LC-ωPBE, which has no exact exchange at short range and 100% at long range, on PBE."], "values": {"band_gap_by_LC-ωPBE_in_eV": 7.11}, "structure": {"origin_choice": 2, "cell": {"a": 8.1, "c": 13.712}, "sites": [["K", "2a", 0.25, 0.25, 0], ["K", "4g", 0.25, 0.25, 0.2743], ["Na", "2c", 0.75, 0.25, 0], ["Sn", "2d", 0.75, 0.25, 0.5], ["Sn", "4h", 0.75, 0.25, 0.2445], ["Se", "8m", 0.0671, 0.9329, 0.145], ["Se", "8m", 0.0837, 0.9163, 0.6232]], "relaxed_in": "r²SCAN+rVV10", "starting_structure": "a measured one from the Crystallography Open Database"}, "notes_on_the_results": {"notes": ["Band gap (LC-ωPBE): 7.11 eV, direct, at Γ. r²SCAN+rVV10's own gap is 1.84 eV, and direct."]}, "run_times": {"this_calculation": ["LC-ωPBE single point (30 atoms, 18 k-points): 5.6 min on 32 vCPUs (AMD EPYC).", "The DFT code, double-range-separated hybrid single point with band energies (30 atoms, 18 k-points, bands at 5 k-points): 7.0 min on 32 vCPUs (AMD EPYC).", "Together these used 6.7 vCPU-hours."]}}